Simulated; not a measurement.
{"material": "amorphous Ta₇₄Al₁₆Zr₁₀ oxide", "nominal_atomic_percent": {"Al": 4.86, "O": 69.6, "Ta": 22.49, "Zr": 3.04}, "how_its_cells_were_made": "The learned potential PET-MAD-S 1.6 cooled 6 melts of about 102 atoms (starting temperature 4100 to 4500 K) at 91 to 99 K/ps, with its pressure corrected to DFT's, to 45% of their starting temperature, and then to 300 K in a few ps. VASP, in r²SCAN+rVV10 without spin, then relaxed each glass's atoms and volume at 0 K. Springs kept the hot anions from pairing. So fast a quench leaves more disorder than a real glass has, and the composition may really crystallise or unmix.", "cell": "Number 3 of 6. One cell's values scatter about the glass's.", "atoms_in_the_cell": {"Al": 5, "O": 71, "Ta": 23, "Zr": 3}, "structure": {"method": "A learned potential's quench, last relaxed in r²SCAN+rVV10 by our DFT code.", "cubic_cell_side_angstrom": 11.301, "positions_angstrom": {"Al": [[6.72, 8.21, 4.22], [1.74, 3.94, 9.96], [4.29, 0.68, 2.76], [11.05, 7.54, 5.95], [0.73, 10.67, 5.59]], "O": [[11.06, 2.3, 6.56], [3.88, 7.59, 8.96], [8.6, 0.28, 2.79], [3.76, 2.25, 3.48], [10.04, 7.91, 1.77], [2.61, 7.87, 2.99], [10.48, 0.19, 5.27], [0.79, 6.7, 1.67], [5.56, 1.08, 6.39], [10.63, 10.91, 9.89], [4.3, 10.57, 8.86], [5.12, 3.27, 0.73], [7.65, 9.51, 5.01], [1.28, 3.81, 0.34], [10.23, 4.69, 7.91], [1.42, 1.08, 2.75], [8.28, 0.7, 11.19], [6.85, 0.11, 8.66], [8.12, 0.93, 5.52], [5.37, 3.96, 6.12], [1.76, 0.89, 5.35], [0.97, 3.76, 3.42], [1.1, 5.58, 9.62], [0.78, 6.78, 7.22], [6.34, 8.13, 10.3], [9.36, 1.8, 8.71], [9.58, 10.77, 7.57], [4.84, 7.05, 1.26], [7.52, 5.53, 8.0], [1.05, 2.67, 8.94], [2.83, 5.22, 2.05], [5.43, 4.91, 2.98], [8.27, 2.97, 6.85], [0.95, 11.29, 7.48], [6.7, 2.72, 4.13], [5.88, 1.15, 2.21], [3.69, 8.98, 11.13], [10.22, 4.76, 1.58], [10.36, 8.12, 8.91], [5.13, 5.52, 10.31], [7.77, 6.33, 0.71], [4.16, 10.66, 3.89], [9.47, 7.04, 6.45], [9.52, 5.71, 10.14], [2.28, 3.28, 5.92], [6.52, 7.21, 5.75], [8.25, 9.44, 0.31], [4.69, 1.45, 10.17], [7.61, 8.64, 8.18], [3.17, 5.74, 7.44], [6.93, 9.29, 2.47], [4.93, 7.96, 3.89], [10.22, 9.42, 3.68], [9.67, 3.23, 10.68], [1.56, 8.95, 8.66], [3.43, 5.71, 4.66], [0.06, 9.2, 6.42], [2.07, 11.3, 10.59], [3.37, 1.58, 7.7], [6.01, 2.81, 8.49], [3.4, 0.2, 1.33], [0.88, 9.74, 1.55], [11.17, 1.21, 0.63], [7.73, 3.61, 1.71], [7.29, 4.01, 10.41], [0.24, 7.16, 4.34], [3.19, 8.57, 6.18], [7.81, 7.15, 3.32], [5.87, 10.61, 11.2], [3.43, 3.78, 9.67], [1.5, 9.69, 4.26]], "Ta": [[4.08, 6.31, 2.8], [4.78, 7.35, 10.66], [6.07, 3.25, 2.37], [1.37, 0.12, 1.04], [3.34, 9.05, 4.31], [5.21, 3.6, 10.16], [6.65, 2.49, 5.94], [8.97, 10.65, 4.34], [1.56, 1.8, 7.35], [0.38, 8.24, 2.82], [7.73, 7.14, 7.1], [3.63, 4.63, 6.09], [9.54, 1.25, 6.8], [8.74, 4.71, 0.41], [5.18, 0.95, 8.35], [3.96, 10.77, 10.71], [1.97, 2.27, 4.05], [0.86, 4.84, 1.81], [8.22, 7.89, 1.66], [11.06, 9.8, 8.41], [9.87, 1.31, 10.54], [10.85, 6.16, 8.83], [2.53, 7.67, 7.71]], "Zr": [[7.36, 9.83, 9.78], [7.22, 11.0, 1.44], [8.53, 3.9, 8.74]]}}, "density": {"method": "The volume that VASP's r²SCAN+rVV10 gave after the learned potential's quench.", "known_error": "It was 4% from the measured density (root mean square) in 45 oxide glasses and dense films.", "g_per_cm3": 6.56}, "thermal_conductivity": {"method": "Calculated by the harmonic theory of Allen and Feldman, in r²SCAN+rVV10 without spin, by our plane-wave PAW DFT code. That relaxed the cell's atoms again at its volume, to 0.003 eV/Å, and found its force constants by perturbation theory, at 500 eV and Γ. They were interpolated to 4×4×4 wavevectors, with the long-ranged forces of the Born charges. A mode's diffusivity sums its couplings to the others by the heat flux, and we gave that sum's delta function a Gaussian's standard deviation of 1.1 meV, which is four spacings of the lower half of the modes. The modes have Bose–Einstein statistics, and the structure is frozen at every temperature. Anharmonicity, the long free paths of sound waves, any electrons' heat and a film's interfaces are left out.", "known_error": "It usually reads low, and it failed its check on films. For about 55 bulk oxide glasses at room temperature, it gave a median 0.8 of the measured value, and 0.65 to 1.1 for eight in ten. About a quarter of those were measured as diffusivities, which we multiplied by our own heat capacities. For 19 oxide and nitride films the median was 0.8 too, but that range was 0.5 to 1.6, and it predicted the changes between one laboratory's films no better than assuming none. In–Zn and In–Ga–Zn oxides read 0.45 to 0.75, and no oxide of Hf or Zr could be checked. Other temperatures are nearly unchecked, and the cold values can be much lower still, as Si₃N₄'s was at 100 K.", "at_300_k_w_per_m_k": 0.666, "along_x_y_and_z_at_300_k_w_per_m_k": [0.626, 0.712, 0.661], "by_temperature_w_per_m_k": {"100 K": 0.356, "150 K": 0.474, "200 K": 0.559, "250 K": 0.62, "300 K": 0.666, "400 K": 0.728, "500 K": 0.765, "600 K": 0.788}}, "dielectric_response": {"method": "Perturbation theory in r²SCAN+rVV10 by our DFT code, on a shifted 2×2×2 mesh, with the ions' part from the harmonic modes at Γ. One soft mode can dominate that part in a cell.", "known_error": "These weren't themselves checked against measurements. In 356 oxide cells both constants were a median 2% above those of a method in VASP, whose static constant erred by about 25% against measured oxides. That one was 1.6 to 1.8 times too high for five of nine films with much La or Zr, and only 0.4 to 0.6 of the four highest measured constants, those of Nb₂O₅, SrTa₂O₆, LaLuO₃ and a bismuth borate.", "electronic_dielectric_constant": 3.92, "static_dielectric_constant": 16.4, "mean_born_charges_e": {"Al": 3.18, "O": -2.37, "Ta": 5.93, "Zr": 5.34}}, "run_times": ["r²SCAN+rVV10 relaxation, perturbation theory with a field and Allen–Feldman sums in our DFT code (102 atoms): 603 s on 16 vCPUs (AMD EPYC)."]}